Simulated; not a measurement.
{"series": "abstraction by a radical, as the reaction changes (crystal: AlN; face: (000-1); cover of the other sites: H; at a surface N atom, with one top atom in four uncovered)", "what_changes": "the reaction", "about": "These values are gathered from the members' own records, and the series may have further members that aren't given here. A pair of members is compared in the methods that have both. The methods disagree on it if two put it in opposite orders, each by more than any stated margin, and it's otherwise too close to tell if one is within that margin. Signs are counted likewise. A percentage is null where the mean size is within the margin. Agreement between methods doesn't show that they're right.", "quantities": [{"quantity": "the barrier from the lowest earlier minimum on the surface to the saddle, in eV", "methods_and_checks": ["Plane-wave PAW DFT on slabs in VASP 6.6.1, with no zero-point terms. A learned potential proposed the structures, r²SCAN+rVV10 converged them, and any other method is a single point on those. This sort of step missed our check against measurements. Against 3 measured activation energies for an H atom to take hydrogen from silicon or diamond, with zero-point terms added and the lowest of our mechanisms for each, r²SCAN+rVV10 was off by 0.15 eV on average (131% of their mean size), and too low in each. Most of that error is diamond's, as silicon has almost no barrier. These checks, and any counts of repeated searches, are from calculations in our DFT code, another code. On our DFT code's structures for 81 cases, VASP's barriers and energies differed from that code's by a mean 0.016 eV in r²SCAN+rVV10 (1.4% of their mean size), by 0.009 eV or less in HSE06-D3(BJ) and RPBE (under 1%), and by 0.031 eV in rev-vdW-DF2 (3%). In the 38 quickest of 64 cases that were repeated whole, r²SCAN+rVV10's values differed by a median 0.013 eV (1%). But three of those searches ended with another path or site, and had values up to fourfold, or 1.5 eV, apart. RPBE has no dispersion term, so can put a state that dispersion binds, as it does a large adsorbed molecule, far too high. The methods' agreement is therefore also counted without it."], "members": [{"member": "CH₃(g) + H* → CH₄(g)", "r²SCAN+rVV10": 0.48, "HSE06-D3(BJ)": 0.53, "rev-vdW-DF2": 0.32, "RPBE": 0.44}, {"member": "NH₂(g) + H* → NH₃(g)", "note": "Its own record lists a doubt. It counts from the gas bound at another site.", "r²SCAN+rVV10": 0.48, "HSE06-D3(BJ)": 0.5, "rev-vdW-DF2": 0.44, "RPBE": 0.33}], "agreement": {"margin": 0.03, "all methods but RPBE": {"on_each_member's_sign": {"agree": 2, "disagree": 0}, "on_each_pair's_order": {"agree": 0, "disagree": 0, "too_close_to_tell": 1}}, "all methods": {"on_each_member's_sign": {"agree": 2, "disagree": 0}, "on_each_pair's_order": {"agree": 0, "disagree": 1}}, "HSE06-D3(BJ) against r²SCAN+rVV10": {"on_each_member's_sign": {"agree": 2, "disagree": 0}, "on_each_pair's_order": {"agree": 0, "disagree": 0, "too_close_to_tell": 1}, "mean_difference": 0.035, "mean_absolute_difference_as_percent_of_the_mean_size": 7.3, "mean_absolute_difference_in_changes_between_members_as_percent_of_their_mean_size": null}, "rev-vdW-DF2 against r²SCAN+rVV10": {"on_each_member's_sign": {"agree": 2, "disagree": 0}, "on_each_pair's_order": {"agree": 0, "disagree": 0, "too_close_to_tell": 1}, "mean_difference": -0.1, "mean_absolute_difference_as_percent_of_the_mean_size": 20.8, "mean_absolute_difference_in_changes_between_members_as_percent_of_their_mean_size": null}, "RPBE against r²SCAN+rVV10": {"on_each_member's_sign": {"agree": 2, "disagree": 0}, "on_each_pair's_order": {"agree": 0, "disagree": 0, "too_close_to_tell": 1}, "mean_difference": -0.095, "mean_absolute_difference_as_percent_of_the_mean_size": 19.8, "mean_absolute_difference_in_changes_between_members_as_percent_of_their_mean_size": null}}}, {"quantity": "the largest rise on the whole way from the reactants to the products, any desorption included, in eV", "methods_and_checks": ["Plane-wave PAW DFT on slabs in VASP 6.6.1, with no zero-point terms. A learned potential proposed the structures, r²SCAN+rVV10 converged them, and any other method is a single point on those. This sort of step missed our check against measurements. Against 3 measured activation energies for an H atom to take hydrogen from silicon or diamond, with zero-point terms added and the lowest of our mechanisms for each, r²SCAN+rVV10 was off by 0.15 eV on average (131% of their mean size), and too low in each. Most of that error is diamond's, as silicon has almost no barrier. These checks, and any counts of repeated searches, are from calculations in our DFT code, another code. On our DFT code's structures for 81 cases, VASP's barriers and energies differed from that code's by a mean 0.016 eV in r²SCAN+rVV10 (1.4% of their mean size), by 0.009 eV or less in HSE06-D3(BJ) and RPBE (under 1%), and by 0.031 eV in rev-vdW-DF2 (3%). In the 38 quickest of 64 cases that were repeated whole, r²SCAN+rVV10's values differed by a median 0.013 eV (1%). But three of those searches ended with another path or site, and had values up to fourfold, or 1.5 eV, apart. RPBE has no dispersion term, so can put a state that dispersion binds, as it does a large adsorbed molecule, far too high. The methods' agreement is therefore also counted without it."], "members": [{"member": "CH₃(g) + H* → CH₄(g)", "r²SCAN+rVV10": 0.48, "HSE06-D3(BJ)": 0.53, "rev-vdW-DF2": 0.32, "RPBE": 0.44}, {"member": "NH₂(g) + H* → NH₃(g)", "note": "Its own record lists a doubt. It counts from the gas bound at another site.", "r²SCAN+rVV10": 0.48, "HSE06-D3(BJ)": 0.5, "rev-vdW-DF2": 0.44, "RPBE": 0.33}], "agreement": {"margin": 0.03, "all methods but RPBE": {"on_each_member's_sign": {"agree": 2, "disagree": 0}, "on_each_pair's_order": {"agree": 0, "disagree": 0, "too_close_to_tell": 1}}, "all methods": {"on_each_member's_sign": {"agree": 2, "disagree": 0}, "on_each_pair's_order": {"agree": 0, "disagree": 1}}, "HSE06-D3(BJ) against r²SCAN+rVV10": {"on_each_member's_sign": {"agree": 2, "disagree": 0}, "on_each_pair's_order": {"agree": 0, "disagree": 0, "too_close_to_tell": 1}, "mean_difference": 0.035, "mean_absolute_difference_as_percent_of_the_mean_size": 7.3, "mean_absolute_difference_in_changes_between_members_as_percent_of_their_mean_size": null}, "rev-vdW-DF2 against r²SCAN+rVV10": {"on_each_member's_sign": {"agree": 2, "disagree": 0}, "on_each_pair's_order": {"agree": 0, "disagree": 0, "too_close_to_tell": 1}, "mean_difference": -0.1, "mean_absolute_difference_as_percent_of_the_mean_size": 20.8, "mean_absolute_difference_in_changes_between_members_as_percent_of_their_mean_size": null}, "RPBE against r²SCAN+rVV10": {"on_each_member's_sign": {"agree": 2, "disagree": 0}, "on_each_pair's_order": {"agree": 0, "disagree": 0, "too_close_to_tell": 1}, "mean_difference": -0.095, "mean_absolute_difference_as_percent_of_the_mean_size": 19.8, "mean_absolute_difference_in_changes_between_members_as_percent_of_their_mean_size": null}}}, {"quantity": "the saddle's energy from the gas, in eV", "methods_and_checks": ["Plane-wave PAW DFT on slabs in VASP 6.6.1, with no zero-point terms. A learned potential proposed the structures, r²SCAN+rVV10 converged them, and any other method is a single point on those. This sort of step missed our check against measurements. Against 3 measured activation energies for an H atom to take hydrogen from silicon or diamond, with zero-point terms added and the lowest of our mechanisms for each, r²SCAN+rVV10 was off by 0.15 eV on average (131% of their mean size), and too low in each. Most of that error is diamond's, as silicon has almost no barrier. These checks, and any counts of repeated searches, are from calculations in our DFT code, another code. On our DFT code's structures for 81 cases, VASP's barriers and energies differed from that code's by a mean 0.016 eV in r²SCAN+rVV10 (1.4% of their mean size), by 0.009 eV or less in HSE06-D3(BJ) and RPBE (under 1%), and by 0.031 eV in rev-vdW-DF2 (3%). In the 38 quickest of 64 cases that were repeated whole, r²SCAN+rVV10's values differed by a median 0.013 eV (1%). But three of those searches ended with another path or site, and had values up to fourfold, or 1.5 eV, apart. RPBE has no dispersion term, so can put a state that dispersion binds, as it does a large adsorbed molecule, far too high. The methods' agreement is therefore also counted without it."], "members": [{"member": "CH₃(g) + H* → CH₄(g)", "r²SCAN+rVV10": 0.27, "HSE06-D3(BJ)": 0.28, "rev-vdW-DF2": 0.11, "RPBE": 0.47}, {"member": "NH₂(g) + H* → NH₃(g)", "note": "Its own record lists a doubt.", "r²SCAN+rVV10": -0.09, "HSE06-D3(BJ)": 0.02, "rev-vdW-DF2": -0.26, "RPBE": 0.15}], "agreement": {"margin": 0.03, "all methods but RPBE": {"on_each_member's_sign": {"agree": 1, "disagree": 0, "too_close_to_tell": 1}, "on_each_pair's_order": {"agree": 1, "disagree": 0}}, "all methods": {"on_each_member's_sign": {"agree": 1, "disagree": 1}, "on_each_pair's_order": {"agree": 1, "disagree": 0}}, "HSE06-D3(BJ) against r²SCAN+rVV10": {"on_each_member's_sign": {"agree": 1, "disagree": 0, "too_close_to_tell": 1}, "on_each_pair's_order": {"agree": 1, "disagree": 0}, "mean_difference": 0.06, "mean_absolute_difference_as_percent_of_the_mean_size": 33.3, "mean_absolute_difference_in_changes_between_members_as_percent_of_their_mean_size": 27.8}, "rev-vdW-DF2 against r²SCAN+rVV10": {"on_each_member's_sign": {"agree": 2, "disagree": 0}, "on_each_pair's_order": {"agree": 1, "disagree": 0}, "mean_difference": -0.165, "mean_absolute_difference_as_percent_of_the_mean_size": 91.7, "mean_absolute_difference_in_changes_between_members_as_percent_of_their_mean_size": 2.8}, "RPBE against r²SCAN+rVV10": {"on_each_member's_sign": {"agree": 1, "disagree": 1}, "on_each_pair's_order": {"agree": 1, "disagree": 0}, "mean_difference": 0.22, "mean_absolute_difference_as_percent_of_the_mean_size": 122.2, "mean_absolute_difference_in_changes_between_members_as_percent_of_their_mean_size": 11.1}}}, {"quantity": "the adsorption energy, in eV", "methods_and_checks": ["Plane-wave PAW DFT on slabs in VASP 6.6.1, with no zero-point terms. A learned potential proposed the structures, r²SCAN+rVV10 converged them, and any other method is a single point on those. This sort of step missed our check against measurements. Against 3 measured activation energies for an H atom to take hydrogen from silicon or diamond, with zero-point terms added and the lowest of our mechanisms for each, r²SCAN+rVV10 was off by 0.15 eV on average (131% of their mean size), and too low in each. Most of that error is diamond's, as silicon has almost no barrier. These checks, and any counts of repeated searches, are from calculations in our DFT code, another code. On our DFT code's structures for 81 cases, VASP's barriers and energies differed from that code's by a mean 0.016 eV in r²SCAN+rVV10 (1.4% of their mean size), by 0.009 eV or less in HSE06-D3(BJ) and RPBE (under 1%), and by 0.031 eV in rev-vdW-DF2 (3%). In the 38 quickest of 64 cases that were repeated whole, r²SCAN+rVV10's values differed by a median 0.013 eV (1%). But three of those searches ended with another path or site, and had values up to fourfold, or 1.5 eV, apart. RPBE has no dispersion term, so can put a state that dispersion binds, as it does a large adsorbed molecule, far too high. The methods' agreement is therefore also counted without it."], "members": [{"member": "CH₃(g) + H* → CH₄(g)", "r²SCAN+rVV10": -0.21, "HSE06-D3(BJ)": -0.26, "rev-vdW-DF2": -0.21, "RPBE": 0.03}, {"member": "NH₂(g) + H* → NH₃(g)", "note": "Its own record lists a doubt.", "r²SCAN+rVV10": -0.57, "HSE06-D3(BJ)": -0.48, "rev-vdW-DF2": -0.69, "RPBE": -0.18}], "agreement": {"margin": 0.03, "all methods but RPBE": {"on_each_member's_sign": {"agree": 2, "disagree": 0}, "on_each_pair's_order": {"agree": 1, "disagree": 0}}, "all methods": {"on_each_member's_sign": {"agree": 1, "disagree": 0, "too_close_to_tell": 1}, "on_each_pair's_order": {"agree": 1, "disagree": 0}}, "HSE06-D3(BJ) against r²SCAN+rVV10": {"on_each_member's_sign": {"agree": 2, "disagree": 0}, "on_each_pair's_order": {"agree": 1, "disagree": 0}, "mean_difference": 0.02, "mean_absolute_difference_as_percent_of_the_mean_size": 17.9, "mean_absolute_difference_in_changes_between_members_as_percent_of_their_mean_size": 38.9}, "rev-vdW-DF2 against r²SCAN+rVV10": {"on_each_member's_sign": {"agree": 2, "disagree": 0}, "on_each_pair's_order": {"agree": 1, "disagree": 0}, "mean_difference": -0.06, "mean_absolute_difference_as_percent_of_the_mean_size": 15.4, "mean_absolute_difference_in_changes_between_members_as_percent_of_their_mean_size": 33.3}, "RPBE against r²SCAN+rVV10": {"on_each_member's_sign": {"agree": 1, "disagree": 0, "too_close_to_tell": 1}, "on_each_pair's_order": {"agree": 1, "disagree": 0}, "mean_difference": 0.315, "mean_absolute_difference_as_percent_of_the_mean_size": 80.8, "mean_absolute_difference_in_changes_between_members_as_percent_of_their_mean_size": 41.7}}}, {"quantity": "the reaction energy, in eV", "methods_and_checks": ["Plane-wave PAW DFT on slabs in VASP 6.6.1, with no zero-point terms. A learned potential proposed the structures, r²SCAN+rVV10 converged them, and any other method is a single point on those. This sort of step missed our check against measurements. Against 3 measured activation energies for an H atom to take hydrogen from silicon or diamond, with zero-point terms added and the lowest of our mechanisms for each, r²SCAN+rVV10 was off by 0.15 eV on average (131% of their mean size), and too low in each. Most of that error is diamond's, as silicon has almost no barrier. These checks, and any counts of repeated searches, are from calculations in our DFT code, another code. On our DFT code's structures for 81 cases, VASP's barriers and energies differed from that code's by a mean 0.016 eV in r²SCAN+rVV10 (1.4% of their mean size), by 0.009 eV or less in HSE06-D3(BJ) and RPBE (under 1%), and by 0.031 eV in rev-vdW-DF2 (3%). In the 38 quickest of 64 cases that were repeated whole, r²SCAN+rVV10's values differed by a median 0.013 eV (1%). But three of those searches ended with another path or site, and had values up to fourfold, or 1.5 eV, apart. RPBE has no dispersion term, so can put a state that dispersion binds, as it does a large adsorbed molecule, far too high. The methods' agreement is therefore also counted without it."], "members": [{"member": "CH₃(g) + H* → CH₄(g)", "r²SCAN+rVV10": 0.04, "HSE06-D3(BJ)": 0.1, "rev-vdW-DF2": -0.11, "RPBE": -0.13}, {"member": "NH₂(g) + H* → NH₃(g)", "note": "Its own record lists a doubt.", "r²SCAN+rVV10": -0.08, "HSE06-D3(BJ)": -0.01, "rev-vdW-DF2": -0.24, "RPBE": -0.22}], "agreement": {"margin": 0.03, "all methods but RPBE": {"on_each_member's_sign": {"agree": 0, "disagree": 1, "too_close_to_tell": 1}, "on_each_pair's_order": {"agree": 1, "disagree": 0}}, "all methods": {"on_each_member's_sign": {"agree": 0, "disagree": 1, "too_close_to_tell": 1}, "on_each_pair's_order": {"agree": 1, "disagree": 0}}, "HSE06-D3(BJ) against r²SCAN+rVV10": {"on_each_member's_sign": {"agree": 1, "disagree": 0, "too_close_to_tell": 1}, "on_each_pair's_order": {"agree": 1, "disagree": 0}, "mean_difference": 0.065, "mean_absolute_difference_as_percent_of_the_mean_size": 108.3, "mean_absolute_difference_in_changes_between_members_as_percent_of_their_mean_size": 8.3}, "rev-vdW-DF2 against r²SCAN+rVV10": {"on_each_member's_sign": {"agree": 1, "disagree": 1}, "on_each_pair's_order": {"agree": 1, "disagree": 0}, "mean_difference": -0.155, "mean_absolute_difference_as_percent_of_the_mean_size": 258.3, "mean_absolute_difference_in_changes_between_members_as_percent_of_their_mean_size": 8.3}, "RPBE against r²SCAN+rVV10": {"on_each_member's_sign": {"agree": 1, "disagree": 1}, "on_each_pair's_order": {"agree": 1, "disagree": 0}, "mean_difference": -0.155, "mean_absolute_difference_as_percent_of_the_mean_size": 258.3, "mean_absolute_difference_in_changes_between_members_as_percent_of_their_mean_size": 25.0}}}]}